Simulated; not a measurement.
{"step": "Al(CH3)2Br* → Al(CH3)Br* + CH3*", "face": "D0₂₃-ZrAl₃(110)", "about": "Part of a network of reactions for the thermal atomic layer deposition of ZrAl3 on itself. The slab was cut from the crystal at rev-vdW-DF2's lattice (a = 4.007, c = 17.296 Å), and is 8.6 Å thick, with its lowest 57% of atoms held and Al outermost. In rev-vdW-DF2 it had the lowest surface energy of 26 endings of 5 low-index faces that aren't polar, each in its smallest cell, at chemical potentials midway between those of the film's equilibria with its two neighbouring solids. In rev-vdW-DF2's tests of this slab with Cl, CO and an adatom, a finer k-mesh than the energies' moved an energy of adsorption by up to 0.03 eV (1.9%), a wider cell (where the site was the same) by 0.01 eV (0.7%), and more held layers by 0.05 eV (3.6%), where the percentages are of those energies' mean size. The film is taken to be this form of the crystal, though it may grow in another, or be amorphous.", "method": "Plane-wave PAW DFT in our DFT code. rev-vdW-DF2 made the structures and vibrations, from starts that learned potentials proposed, and r²SCAN+rVV10, optB88-vdW and RPBE are single points on those structures. optB88-vdW is close kin to rev-vdW-DF2, so their agreement shows little, and RPBE has no dispersion, so it binds large fragments too weakly. A star marks what is adsorbed. Each fragment is alone in its cell on a clean face, where a film that grows is crowded and rough. Energies are electronic, with no zero-point energy unless they say so. The slab is Al66Zr18, with its lowest 48 atoms held, in a cell of 1.47 nm² by 25 Å, with a dipole correction. Its k-mesh is 2×2 shifted for structures and 3×3 shifted for energies, which are extrapolated from a Gaussian smearing of 0.2 eV. Each energy had a search for lower electronic states. rev-vdW-DF2's also tested for a magnet, and the other methods have spin only where it found one. Wavenumbers are with the slab held still, so by the reduced mass the stretch of a bond to one of its atoms is too low, by up to about half where that atom is much the lighter. Reactants and products are each at their lowest found, and apart, from runs that aren't among those timed here. Free molecules and solids were relaxed in rev-vdW-DF2 too, in cells and meshes of their own, and each method has one cutoff for them and the slab. Atoms count as bonded within 1.22 times the sum of their covalent radii plus 0.1 Å, and hollows of different stacking aren't told apart.", "search": "The learned potential PET-MAD began 18 scans and 40 guesses with the bonds half made, and refined the lowest, which it also tried at 24 other places. Another learned potential climbed from 32 copies of the lowest tops. DFT tried 4 of the lowest paths, and a lower one may exist. Moves between sites and conformers are taken to be faster than the step. One calculator jumped between all these structures, which is the likely cause of any warning on its trajectory's energy.", "known_errors": ["Against 15 barriers of small molecules on Ru, Rh, Ir and NiAl, derived from measurements (three are those of functionals that match molecular beams, one of them RPBE), the mean absolute error was 0.41 eV (46% of the mean size) in rev-vdW-DF2, 0.50 (55%) in r²SCAN+rVV10, 0.35 (39%) in optB88-vdW and 0.16 (18%) in RPBE. On average rev-vdW-DF2 put the 7 from the gas 0.56 eV (77%) too low, the 5 splittings on the surface 0.29 eV (31%) too low and the 3 recombinations 0.28 eV (22%) too high. In rev-vdW-DF2, 29 differences between them of over 0.2 eV (0.87 on average) were 58% off, and 86% had the right sign. So rev-vdW-DF2 missed our pass mark (0.2 eV and 25%, with differences under 50% off and 85% right in sign). RPBE met it. Trends between faces are barely tested. No measured case had a halogen, a precursor or a large ligand, or was on Mo or a silicide.", "In all 26 whole reactions that were checked against tabulated enthalpies (of metal halides, carbonyls and RuO₄), all four methods put the way from the gaseous precursor to the film too far uphill, by a mean 1.6 to 1.9 eV a molecule (47% to 57% of the mean size). Their spread doesn't show this error, and how it's shared among the steps is unknown.", "A random 162 steps were searched again on PET-MAD alone, about three times as hard and from another seed. In rev-vdW-DF2 its top was over 0.1 eV lower (about 14% of a typical barrier) in 24, and that much higher in 11. Only 10 of the lower ones were converged saddles that lead to the products, and those were at most 0.5 eV lower.", "As a test of the program alone, VASP made r²SCAN+rVV10 single points on the same structures for 1099 steps of smaller fragments without spin. Its barriers differed from our DFT code's by a mean 0.004 eV (0.6% of their mean size), and by at most 0.03."], "outcome": "On the lowest proposed path DFT found no saddle, and its start relaxed straight to the products. The top is no stationary point: DFT relaxed it with its reacting coordinates held where PET-MAD's path was highest, and with springs on any other bond within the adsorbate that was about to part.", "top_above_the_reactants_eV": {"rev-vdW-DF2": -0.04, "r²SCAN+rVV10": -0.01, "optB88-vdW": -0.05, "RPBE": -0.05, "range": "0.04 eV, of values near zero (0.04 eV without RPBE)"}, "top_above_the_free_molecule_eV": {"rev-vdW-DF2": -1.56, "r²SCAN+rVV10": -1.68, "optB88-vdW": -1.53, "RPBE": -0.69, "range": "0.99 eV, 73% of their mean size (0.15 eV without RPBE)", "signs": "agree"}, "reaction_energy_eV": {"rev-vdW-DF2": -0.05, "r²SCAN+rVV10": 0.03, "optB88-vdW": -0.06, "RPBE": -0.21, "range": "0.24 eV, of values near zero (0.09 eV without RPBE)", "signs": "too near zero to tell"}, "rates": {"about": "By transition-state theory, at kT/h over the highest in free energy of the top and the two sides, with no tunnelling, diffusion or count of equivalent paths. Where two fragments meet, a constant is per site, and is to be multiplied by both coverages. The adsorbate's atoms vibrate harmonically on a rigid slab, with imaginary modes and those under 50 cm⁻¹ raised to that, which understates the entropy of what is loosely bound.", "°C": [200, 300, 400], "forward": {"rev-vdW-DF2_zero_point_change_to_the_top_eV": -0.01, "rev-vdW-DF2_prefactor_over_the_top_at_300_°C_per_s": "5.2e+12", "log10_rate_constant_per_s": {"rev-vdW-DF2": [13.0, 13.1, 13.1], "r²SCAN+rVV10": [12.9, 12.9, 12.9], "optB88-vdW": [13.0, 13.1, 13.1], "RPBE": [13.0, 13.1, 13.1], "range": [0.1, 0.2, 0.2], "range_without_RPBE": [0.1, 0.2, 0.2]}}, "backward": {"rev-vdW-DF2_zero_point_change_to_the_top_eV": 0.0, "rev-vdW-DF2_prefactor_over_the_top_at_300_°C_per_s": "5.5e+11", "log10_rate_constant_per_s": {"rev-vdW-DF2": [11.4, 11.6, 11.6], "r²SCAN+rVV10": [12.1, 12.1, 12.0], "optB88-vdW": [11.3, 11.5, 11.6], "RPBE": [9.7, 10.2, 10.5], "range": [2.4, 1.9, 1.5], "range_without_RPBE": [0.8, 0.6, 0.4]}}, "from_the_gas": {"about": "Of an ideal gas that is trapped at every collision, and then either leaves or takes this step, on 15 sites a nm².", "collisions_per_site_and_s_at_10_Pa": [6900.0, 6300.0, 5800.0], "log10_chance_per_collision": {"rev-vdW-DF2": [0.0, 0.0, 0.0], "r²SCAN+rVV10": [0.0, 0.0, 0.0], "optB88-vdW": [0.0, 0.0, 0.0], "RPBE": [0.0, -0.2, -0.4], "range": [0.0, 0.2, 0.4], "range_without_RPBE": [0.0, 0.0, 0.0]}}}, "in_rev-vdW-DF2": {"apart": {"Al(CH3)2Br*": "Al to 3 Al and 1 Zr; Br to 1 Al; C to 1 Al", "Al(CH3)Br*": "Al to 4 Al and 1 Zr; Br to 1 Al", "CH3*": "C to 1 Al"}, "along_the_path": {"top": {"eV_against_the_top_on_the_structures_mesh": 0.0, "parting_Al1–C7_Å": 2.57, "bonded": "Al to 4 Al and 1 Zr; Br to 1 Al; C to 1 Al"}, "after": {"eV_against_the_top_on_the_structures_mesh": -0.1, "parting_Al1–C7_Å": 3.28, "bonded": "Al to 4 Al and 1 Zr; Br to 1 Al; C to 1 Al"}}, "at_the_top": {"bonds_to_the_slab_Å": {"Al1–Al(s)": [2.75, 2.98, 3.07, 3.14], "Al1–Zr(s)": [2.85], "Br2–Al(s)": [2.56], "C7–Al(s)": [2.08]}, "own_bonds_Å": {"Al1–Br2": 2.54, "Al1–C3": 1.98}, "bader_charge_e": -1.13, "bader_charges_e": {"Al1": 1.18, "Br2": -0.82, "C3": -0.71, "C7": -0.79}, "work_function_eV": {"clean": 4.21, "with_it": 4.3}, "d_band_centre_of_the_bonded_atoms_when_clean_eV": 1.24, "largest_move_of_a_slab_atom_Å": 0.23, "wavenumbers_cm-1": "41i 33 49 74 93 111 128 148 154 177 210 257 405 559 594 623 642 656 1175 1188 1381 1388 1392 1406 2903 2914 2955 2983 3002 3009", "structure_Å": "Al1 0.00 0.00 1.37; Br2 0.21 -2.33 2.35; C3 0.88 1.06 2.80; H4 1.96 1.14 2.56; H5 0.79 0.58 3.79; H6 0.49 2.08 2.88; C7 -2.41 0.14 2.26; H8 -3.24 0.82 2.54; H9 -2.70 -0.89 2.50; H10 -1.61 0.42 2.98; Zr(s) -0.02 0.04 -1.48; Al(s) -0.52 2.56 -0.06; Al(s) -2.45 0.49 0.22; Al(s) 2.58 -0.50 -0.34; Al(s) 0.54 -2.59 -0.18"}}, "notes": ["Another path has a saddle in rev-vdW-DF2, at +0.17 eV from this top.", "No barrier was sought between the gas and its adsorbed state.", "In rev-vdW-DF2, r²SCAN+rVV10, optB88-vdW, RPBE the top lies below the reactants or the products, so the barrier is only the rise to the higher of those."], "run_times": ["a search for a fragment's poses with the learned potential PET-MAD (94 atoms): 853 s on 16 vCPUs (Intel Xeon).", "a search for a step's saddles with the learned potential PET-MAD (94 atoms): 525 s on 16 vCPUs (Intel Xeon).", "rev-vdW-DF2 search for a saddle and its ends in our DFT code, with the learned potential PET-MAD choosing the steps, 2 runs (94 atoms): 195 to 914 s each on 16 vCPUs (AMD EPYC).", "rev-vdW-DF2 relaxation of a slab in our DFT code (84 atoms): 34 s on 16 vCPUs (Intel Xeon).", "rev-vdW-DF2 single point on a slab in our DFT code, with a search for lower electronic states, 3 runs (84 to 94 atoms): 63 to 489 s each on 16 vCPUs (AMD EPYC, Intel Xeon).", "r²SCAN+rVV10 single point on a slab in our DFT code, with a search for lower electronic states, 2 runs (84 to 94 atoms): 99 to 195 s each on 16 vCPUs (AMD EPYC, Intel Xeon).", "optB88-vdW single point on a slab in our DFT code, with a search for lower electronic states, 2 runs (84 to 94 atoms): 56 to 113 s each on 16 vCPUs (AMD EPYC, Intel Xeon).", "RPBE single point on a slab in our DFT code, with a search for lower electronic states, 2 runs (84 to 94 atoms): 31 to 33 s each on 16 vCPUs (AMD EPYC).", "searches for saddles and their ends with a learned potential, and not DFT (94 atoms): 32 s on one shared H100.", "rev-vdW-DF2 force constants of an adsorbate by finite differences in our DFT code, 2 runs (94 atoms): 343 to 1,042 s each on 16 vCPUs (AMD EPYC, Intel Xeon)."]}